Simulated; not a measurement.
{"formula": "MoN2", "space_group": "P-6m2", "property": "phonon spectrum", "method": {"name": "harmonic phonons by finite displacements in r²SCAN", "program": "The DFT code for the forces and phonopy 4.13 for the interpolation, with our own scripts for the force constants and sums", "known_error": "In our tests of r²SCAN on insulators without moments, the highest optical frequency at Γ, without any longitudinal shift, was typically 1.3% from the measured one (91 crystals) and the entropy at 298 K 1.2% (62), with nine in ten within about 6 and 4%, but one soft polar mode was 30% too low."}, "notes": ["The force constants are from frozen waves at 12 distinct wavevectors, on a superlattice that is at least 11 Å across.", "The LO–TO splitting is from Born charges and ε∞ found by perturbation theory with r²SCAN.", "The sums over the modes are given whether or not the crystal survives to each temperature, and leave out anharmonicity and thermal expansion.", "An instability between the calculated wavevectors could be missed, as could a weak one to a uniform strain.", "The Debye temperature is that of a Debye spectrum with the same mean frequency, and can lie far from the usual one, which rests on the sound waves.", "The dispersion's lines are in the reciprocal axes of the conventional cell, and run from Γ up to the wave that doubles the primitive cell. A point with * is interpolated, which is least sure for the lowest branches, and can make a real mode imaginary. At ζ = 0 the longitudinal modes have their shift for that direction."], "caution": "The crystal's structure or ground state is in some doubt; see the notes after the results.", "structure": {"cell": {"a": 2.906, "c": 3.876}, "sites": [["Mo", "1a", 0, 0, 0], ["N", "2h", "1/3", "2/3", 0.3205]], "relaxed_in": "r²SCAN", "starting_structure": "a calculated one from the Open Quantum Materials Database"}, "values": {"has_imaginary_modes": false, "highest_frequency_cm-1": 1084, "optical_frequencies_at_gamma_cm-1": [573, 573, 618, 618, 761, 1084], "frequencies_at_zone_boundary_cm-1": {"A": [158, 158, 366, 482, 482, 656, 656, 705, 1074], "M": [237, 287, 375, 512, 565, 607, 654, 675, 1043], "L": [262, 304, 336, 523, 534, 644, 677, 717, 986]}, "dispersion_cm-1": {"(ζ, 0, 0)": {"ζ = 0": [0, 0, 0, 573, 573, 618, 618, 761, 1084], "ζ = 1/8*": [83, 91, 144, 568, 574, 622, 623, 748, 1074], "ζ = 1/4": [156, 181, 264, 552, 573, 626, 635, 716, 1054], "ζ = 3/8*": [213, 256, 346, 526, 569, 617, 648, 686, 1044], "ζ = 1/2": [237, 287, 375, 512, 565, 607, 654, 675, 1043]}, "(ζ, ζ, 0)": {"ζ = 0": [0, 0, 0, 573, 573, 618, 618, 761, 1084], "ζ = 1/6*": [190, 208, 285, 545, 570, 622, 641, 706, 1048], "ζ = 1/4": [273, 288, 347, 518, 553, 594, 653, 686, 1035], "ζ = 1/3*": [318, 320, 350, 507, 539, 572, 653, 688, 1029], "ζ = 1/2": [237, 287, 375, 512, 565, 607, 654, 675, 1043]}, "(0, 0, ζ)": {"ζ = 0": [0, 0, 0, 573, 573, 618, 618, 763, 1084], "ζ = 1/8*": [57, 57, 125, 551, 551, 633, 633, 758, 1083], "ζ = 1/4": [108, 108, 240, 518, 518, 649, 649, 742, 1079], "ζ = 3/8*": [145, 145, 329, 492, 492, 655, 655, 718, 1075], "ζ = 1/2": [158, 158, 366, 482, 482, 656, 656, 705, 1074]}}, "density_of_states": {"bin_width_cm-1": 100, "percent_of_modes": [0, 5, 16, 12, 1, 22, 26, 7, 0, 2, 9]}, "mean_frequency_cm-1": 543, "mean_frequency_by_element_cm-1": {"Mo": 308, "N": 660}, "debye_temperature_of_the_mean_frequency_K": 1041, "widest_gap_cm-1": 204, "branch_groups": [{"branches": 3, "range_cm-1": [0, 375], "kinetic_energy_percent": {"Mo": 89, "N": 11}}, {"branches": 5, "range_cm-1": [482, 763], "kinetic_energy_percent": {"N": 93}}, {"branches": 1, "range_cm-1": [967, 1084], "kinetic_energy_percent": {"N": 100}}], "zero_point_energy_meV_per_atom": 100.9, "vibrational_free_energy_meV_per_atom": {"50 K": 101, "100 K": 101, "200 K": 97, "298 K": 89, "600 K": 36, "1000 K": -86}, "vibrational_entropy_J_per_K_mol_atoms": {"50 K": 0.2, "100 K": 1.2, "200 K": 5.4, "298 K": 10.3, "600 K": 23.2, "1000 K": 34.7}, "isochoric_heat_capacity_J_per_K_mol_atoms": {"50 K": 0.5, "100 K": 3.1, "200 K": 9.7, "298 K": 14.8, "600 K": 21.3, "1000 K": 23.5}, "isochoric_specific_heat_at_298_K_J_per_g_K": 0.357, "mean_on_site_force_constant_N_per_m": {"Mo": 623, "N": 391}, "rms_displacement_along_one_axis_at_298_K_Å": {"Mo": 0.038, "N": 0.053}, "rms_displacement_along_one_axis_at_0_K_Å": {"Mo": 0.026, "N": 0.045}, "rms_displacement_by_axis_at_298_K_Å": {"Mo": {"c": 0.035, "perpendicular to c": 0.039}, "N": {"c": 0.046, "perpendicular to c": 0.056}}}, "ground_state": {"method": "r²SCAN", "program": "dft", "energy_above_hull_meV_per_atom": 41, "magnetic_order": "none"}, "notes_on_the_results": {"notes": ["The optical frequencies at Γ are without the shift of the longitudinal modes, which takes none above the highest.", "The zone's boundary is listed only where a wave doubles the cell. The softest mode there has 89% of its kinetic energy on Mo and 11% on N, and moves the atoms mostly perpendicular to c. Mo moves furthest.", "The remaining notes are on the crystal's structure and ground state.", "Another structure of this formula, one built by analogy in space group P6_3/mmc, lies 10 meV per atom below the crystal.", "At its size, the gap in r²SCAN is typically 20 to 40% too narrow, by our tests, and can be under half the real one."]}, "run_times": {"this_property": ["r²SCAN single point, 13 runs: from 6 s (3 atoms, 1,152 k-points) to 21 s (6 atoms, 576 k-points) on 4 vCPUs (AMD EPYC), summing to 3.2 min.", "r²SCAN single point, 28 runs (12 atoms, 288 k-points): 8 to 15 s each on 16 vCPUs (AMD EPYC), summing to 4.8 min.", "r²SCAN DFPT permittivity and Born charges with their ground state (3 atoms, 968 k-points, further k-points of its own for the field's response): 21 s on 4 vCPUs (AMD EPYC 7R43).", "phonopy, phonon spectrum and thermal properties from given force constants (3 atoms): 2 s on 4 vCPUs (Intel Xeon).", "phonopy, phonon density of states from given force constants (3 atoms): 2 s on 4 vCPUs (Intel Xeon).", "phonopy, phonon dispersion from given force constants (3 atoms): 2 s on 4 vCPUs (Intel Xeon).", "Together these used 91 vCPU-minutes."]}}